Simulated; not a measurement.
{"formula": "Y2OS", "space_group": "P4/nmm", "property": "band gap", "method": {"name": "HSE06, without phonons or spin–orbit coupling", "program": "dft", "known_error": "In our tests HSE06 closed several narrow gaps, of up to 0.3 eV, and an optical one of 0.75 eV. A zero can also be false where the real crystal has a lower symmetry."}, "notes": ["The calculation keeps the crystal's symmetry, so it could miss a gap that needs orbitals or charges to order, or atoms to pair."], "caution": "The crystal's structure or ground state is in some doubt; see the notes after the results.", "values": {"band_gap_eV": 0.0}, "structure": {"origin_choice": 2, "cell": {"a": 3.896, "c": 10.857}, "sites": [["Y", "2c", 0.25, 0.25, 0.0992], ["Y", "2c", 0.25, 0.25, 0.6127], ["O", "2a", 0.75, 0.25, 0], ["S", "2c", 0.25, 0.25, 0.3626]], "relaxed_in": "r²SCAN", "starting_structure": "a calculated one from the Alexandria database"}, "ground_state": {"method": "r²SCAN", "program": "dft", "energy_above_hull_meV_per_atom": 90, "band_gap_eV": 0.0, "magnetic_order": "none"}, "notes_on_the_results": {"notes": ["The valence and conduction bands overlap, by at least 0.20 eV.", "The remaining notes are on the crystal's structure and ground state.", "The ground state's bands, in r²SCAN, touch or overlap only slightly, and that functional can close a real gap."]}, "run_times": {"this_property": ["HSE06 single point with band energies (8 atoms, 147 k-points, bands at 7 k-points): 19 s on 16 vCPUs (AMD EPYC)."]}}